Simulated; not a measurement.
{"material": "amorphous SiO₂/largely crystalline HfO₂ with an oxide layer of 75% Na and 25% In", "family": "dipole layers between amorphous silica and largely crystalline hafnia", "design": {"dopant": "In", "codopant": "Na", "share": 75}, "added_cations_1e14_per_cm2": {"In": 1.81, "Na": 5.44}, "method": "Learned potentials made this structure. NEP89 quenched the two films, and PET-MAD relaxed them, and then, with every mass set to 25 u, melted the middle of the stack at 5000 K, held it at 3200 K for 4.5 ps, cooled it to 1400 K in 9 ps and then to 100 K, and relaxed it. r²SCAN at 500 eV (PAW, Γ point, dipole correction) then relaxed it for up to 12 steps, towards 0.12 eV/Å. Atoms tagged 0 stayed where the potentials put them, and those tagged 2 moved as one body. The undoped stacks' and crystalline oxides' values were calculated beforehand in the DFT code, with the same PAW files. A threshold shift is the vacuum step of a blank, which is the same stack with a layer of HfO₂, less this stack's.", "check_against_measurements": "This method missed its check: for six elements, differences between mean shifts were 0.32 V off, where 0.25 was allowed and predicting no change gives 0.44. That supports a large change's direction, and not its size. The other quantities are unchecked. No measured shift was compared for In. No measured shift was compared for Na.", "limits": "There is no silicon channel, gate metal or fixed charge, and the layer was put at the interface by hand. The potentials have no explicit long-range electrostatics. PET-MAD's energies favour large dipoles more than r²SCAN's do, so it probably exaggerates differences between layers. The slab's free faces can set its gap. The melt's height is fixed by an assumed volume for each oxide, which the added thickness mostly repeats.", "note": "This is one small glass. Its step scatters from glass to glass by 0.6 to 1.2 V, depending on the layer, so only the mean of many is a prediction. A state's shares are as the DFT code divides it among the atoms, and another division would give other shares.", "zero_of_the_shifts": "The blank only adds HfO₂ to HfO₂, which should shift nothing, yet its vacuum step lies 0.26 ± 0.05 V from that of the stack with no layer, for an unknown cause. So the zero of these shifts is unsure by about that much, and those from the blank were mostly more negative than the measured ones.", "threshold_shift_of_all_cells_V": {"mean": -1.382, "standard_error": 0.087, "cells": 126, "mean_from_the_stack_with_no_layer": -1.115}, "r2SCAN": {"vacuum_step_hafnia_less_silica_eV": 0.297, "slab_gap_eV": 2.636, "highest_filled_state_shares": {"O": 0.94, "Si": 0.0, "Hf": 0.04, "Na": 0.02, "In": 0.0}, "lowest_empty_state_shares": {"O": 0.49, "Si": 0.02, "Hf": 0.03, "Na": 0.04, "In": 0.41}, "threshold_shift_V": -2.192, "largest_force_left_eV_per_angstrom": 0.053, "dopants": {"In": {"effective_coordination_number": 4.34, "oxygen_bond_angstrom": 2.085, "share_of_its_oxygens_on_Si": 0.33, "share_of_its_oxygens_on_Hf": 0.78}, "Na": {"effective_coordination_number": 4.08, "oxygen_bond_angstrom": 2.368, "share_of_its_oxygens_on_Si": 0.48, "share_of_its_oxygens_on_Hf": 0.67}}, "Si_O_Si_bridges": 45, "oxygens_on_one_Si": 6, "O_O_bonds": 0}, "structure_from_the_learned_potentials": {"cell_angstrom": [10.5, 10.5, 29.0], "elements": "O O O O Si Si O Si Si Si Si O O Si O O O O Si O O O Si O O O Si Si O Si Si Si Si O O O O Si O O O Si O Si O O O O Si O O O O O O Si Si O Si O O O O O Si O O O O Si O O Hf O O O O O O O O O O O O O O Hf O Hf O Hf O O Hf O O O O O Hf Hf O Hf O O O O O Hf O Hf Hf Hf O Hf O Hf O Hf O O O O O O Hf Hf Hf O Hf O O O Hf Hf Hf O O O O Hf Hf O O O O Na O In O O In Na Na Na Na Na", "tags": "11100110101111110100100100100100010101110111101110000011010011101010010111211112112221122211221212112121222222211222121212121112221211212112111211111111111111", "positions_angstrom": [[1.215, 5.417, 11.436], [10.466, 7.289, 14.327], [1.049, 4.873, 13.921], [1.158, 9.436, 7.572], [10.282, 9.322, 8.378], [6.803, 6.064, 12.909], [2.207, 0.919, 10.432], [3.871, 9.848, 6.886], [1.91, 4.559, 12.58], [7.702, 5.45, 6.837], [3.589, 0.308, 9.755], [3.426, 5.156, 12.77], [0.753, 7.052, 9.66], [9.298, 7.957, 13.354], [4.055, 7.964, 12.895], [7.683, 4.716, 12.937], [6.388, 6.367, 6.638], [1.831, 8.534, 11.589], [8.786, 3.986, 9.231], [4.925, 8.612, 6.716], [10.26, 4.535, 9.495], [4.45, 1.598, 9.208], [5.206, 7.167, 7.399], [6.121, 0.571, 13.541], [5.641, 7.363, 8.964], [8.546, 9.056, 5.798], [3.907, 6.492, 13.572], [4.771, 2.083, 7.694], [7.656, 3.997, 6.103], [1.002, 5.471, 9.847], [1.164, 9.407, 5.96], [3.706, 4.853, 8.294], [9.131, 0.048, 6.201], [4.82, 4.935, 9.507], [3.899, 6.18, 7.359], [8.093, 3.508, 10.618], [9.299, 10.493, 7.831], [7.62, 3.251, 12.17], [3.985, 1.476, 12.071], [5.483, 6.122, 13.982], [9.624, 7.906, 7.917], [0.475, 8.136, 10.813], [2.758, 6.7, 14.698], [5.169, 1.811, 13.102], [3.737, 7.051, 10.577], [0.422, 7.996, 5.552], [1.881, 3.036, 12.117], [6.184, 6.327, 11.424], [5.162, 6.387, 10.157], [3.931, 3.467, 7.462], [6.352, 2.299, 7.562], [4.395, 0.877, 6.651], [0.125, 0.099, 5.494], [2.744, 9.601, 5.701], [9.094, 9.509, 13.664], [2.384, 1.498, 11.974], [9.46, 7.758, 6.282], [9.806, 7.708, 11.829], [7.792, 2.586, 6.908], [8.871, 6.288, 6.062], [6.03, 2.932, 12.302], [4.409, 2.194, 14.511], [7.82, 7.204, 13.497], [8.246, 1.367, 5.919], [3.44, 8.38, 11.446], [8.867, 2.793, 8.12], [8.48, 2.081, 12.859], [2.251, 5.004, 8.993], [7.91, 5.144, 8.443], [1.15, 6.246, 14.837], [3.472, 9.816, 8.474], [10.422, 9.446, 9.994], [2.06, 2.7, 18.119], [3.337, 7.709, 17.739], [1.516, 9.487, 23.503], [3.218, 6.0, 19.815], [0.298, 9.796, 18.934], [5.722, 9.549, 19.55], [5.757, 2.434, 19.477], [6.758, 5.989, 23.505], [5.767, 5.996, 19.596], [5.96, 4.131, 17.596], [1.83, 7.736, 21.686], [9.573, 9.492, 23.453], [9.57, 5.996, 23.46], [8.625, 8.103, 17.652], [8.306, 0.734, 17.888], [5.611, 0.739, 23.074], [4.36, 4.246, 21.493], [8.202, 5.992, 21.984], [1.56, 0.647, 13.043], [4.742, 7.696, 19.306], [4.36, 0.739, 21.488], [7.086, 4.241, 21.69], [4.782, 4.287, 19.316], [7.085, 0.74, 21.689], [0.992, 4.526, 18.728], [4.316, 5.999, 23.451], [8.877, 5.991, 19.72], [4.135, 9.709, 10.862], [5.614, 4.24, 23.077], [4.494, 0.756, 19.381], [7.084, 7.741, 21.692], [2.061, 9.321, 18.075], [1.834, 0.739, 21.686], [9.613, 0.74, 21.499], [9.572, 2.49, 23.454], [6.759, 9.491, 23.506], [1.831, 4.243, 21.68], [2.948, 9.488, 21.97], [4.317, 9.492, 23.443], [9.538, 0.749, 19.416], [8.137, 0.788, 14.555], [0.368, 0.738, 23.081], [9.612, 4.243, 21.501], [5.61, 7.74, 23.078], [8.694, 3.897, 17.638], [0.368, 4.239, 23.081], [7.116, 9.874, 15.788], [0.366, 7.738, 23.084], [3.195, 9.448, 19.83], [1.515, 5.985, 23.504], [0.325, 2.19, 18.982], [1.515, 2.492, 23.497], [5.655, 0.71, 17.635], [3.235, 2.553, 19.839], [7.153, 2.558, 17.862], [2.951, 5.99, 21.972], [8.2, 9.491, 21.982], [4.318, 2.491, 23.442], [9.667, 4.112, 19.34], [6.759, 2.49, 23.501], [2.935, 0.764, 17.994], [1.745, 2.586, 16.17], [8.203, 2.49, 21.98], [9.641, 7.871, 19.323], [2.95, 2.492, 21.968], [8.373, 9.465, 19.867], [8.388, 2.528, 19.861], [9.613, 7.737, 21.5], [0.936, 7.475, 18.627], [2.176, 6.01, 18.036], [7.084, 9.48, 17.98], [4.36, 7.739, 21.49], [3.377, 4.311, 17.735], [1.603, 9.648, 16.161], [0.949, 5.868, 16.344], [4.585, 4.032, 15.821], [9.865, 1.148, 15.277], [5.449, 0.784, 15.651], [7.15, 2.135, 15.751], [5.95, 7.876, 17.621], [1.396, 0.888, 15.123], [9.959, 0.509, 11.89], [10.116, 3.54, 15.832], [9.883, 9.15, 16.102], [7.318, 5.979, 17.914], [6.325, 7.84, 15.397]]}, "structure_after_r2SCAN": {"cell_angstrom": [10.5, 10.5, 29.0], "elements": "O O O O Si Si O Si Si Si Si O O Si O O O O Si O O O Si O O O Si Si O Si Si Si Si O O O O Si O O O Si O Si O O O O Si O O O O O O Si Si O Si O O O O O Si O O O O Si O O Hf O O O O O O O O O O O O O O Hf O Hf O Hf O O Hf O O O O O Hf Hf O Hf O O O O O Hf O Hf Hf Hf O Hf O Hf O Hf O O O O O O Hf Hf Hf O Hf O O O Hf Hf Hf O O O O Hf Hf O O O O Na O In O O In Na Na Na Na Na", "tags": "11100110101111110100100100100100010101110111101110000011010011101010010111211112112221122211221212112121222222211222121212121112221211212112111211111111111111", "positions_angstrom": [[1.249, 5.34, 11.459], [10.605, 7.296, 14.371], [1.243, 4.918, 13.983], [1.158, 9.436, 7.572], [10.282, 9.322, 8.378], [6.924, 6.12, 12.898], [2.319, 0.921, 10.539], [3.871, 9.848, 6.886], [2.062, 4.597, 12.619], [7.702, 5.45, 6.837], [3.634, 0.297, 9.769], [3.551, 5.27, 12.742], [0.794, 7.04, 9.692], [9.446, 7.988, 13.403], [4.181, 8.037, 12.88], [7.787, 4.762, 12.922], [6.388, 6.367, 6.638], [1.934, 8.585, 11.549], [8.786, 3.986, 9.231], [4.925, 8.612, 6.716], [10.262, 4.554, 9.471], [4.45, 1.598, 9.208], [5.206, 7.167, 7.399], [6.326, 0.611, 13.657], [5.641, 7.363, 8.964], [8.546, 9.056, 5.798], [4.047, 6.576, 13.58], [4.771, 2.083, 7.694], [7.656, 3.997, 6.103], [1.016, 5.455, 9.88], [1.164, 9.407, 5.96], [3.706, 4.853, 8.294], [9.131, 0.048, 6.201], [4.836, 4.937, 9.497], [3.899, 6.18, 7.359], [8.132, 3.51, 10.622], [9.299, 10.493, 7.831], [7.733, 3.274, 12.204], [4.167, 1.387, 12.176], [5.624, 6.202, 13.976], [9.624, 7.906, 7.917], [0.564, 8.162, 10.817], [2.908, 6.8, 14.703], [5.341, 1.808, 13.19], [3.791, 7.044, 10.604], [0.422, 7.996, 5.552], [2.147, 3.066, 12.192], [6.274, 6.345, 11.405], [5.207, 6.377, 10.17], [3.931, 3.467, 7.462], [6.352, 2.299, 7.562], [4.395, 0.877, 6.651], [0.125, 0.099, 5.494], [2.744, 9.601, 5.701], [9.261, 9.532, 13.738], [2.573, 1.504, 12.078], [9.46, 7.758, 6.282], [9.936, 7.746, 11.871], [7.792, 2.586, 6.908], [8.871, 6.288, 6.062], [6.154, 2.929, 12.339], [4.609, 2.256, 14.593], [7.952, 7.248, 13.486], [8.246, 1.367, 5.919], [3.542, 8.405, 11.438], [8.867, 2.793, 8.12], [8.639, 2.147, 12.894], [2.251, 5.004, 8.993], [7.91, 5.144, 8.443], [1.328, 6.297, 14.9], [3.472, 9.816, 8.474], [10.479, 9.448, 9.982], [2.379, 2.857, 18.206], [3.667, 7.861, 17.812], [1.871, 9.648, 23.594], [3.545, 6.154, 19.876], [0.646, 9.947, 19.059], [6.057, 9.699, 19.647], [6.093, 2.593, 19.595], [7.113, 6.15, 23.597], [6.092, 6.143, 19.68], [6.285, 4.264, 17.688], [2.185, 7.898, 21.777], [9.928, 9.653, 23.544], [9.925, 6.157, 23.552], [8.969, 8.258, 17.748], [8.654, 0.886, 17.962], [5.966, 0.9, 23.166], [4.716, 4.407, 21.584], [8.558, 6.154, 22.075], [1.735, 0.696, 13.159], [5.07, 7.843, 19.395], [4.715, 0.9, 21.579], [7.441, 4.402, 21.781], [5.098, 4.441, 19.403], [7.44, 0.902, 21.781], [1.33, 4.683, 18.826], [4.671, 6.16, 23.542], [9.221, 6.148, 19.809], [4.262, 9.697, 10.811], [5.969, 4.402, 23.169], [4.818, 0.907, 19.482], [7.439, 7.902, 21.784], [2.383, 9.463, 18.171], [2.188, 0.9, 21.777], [9.968, 0.902, 21.591], [9.927, 2.652, 23.546], [7.114, 9.652, 23.597], [2.186, 4.404, 21.771], [3.303, 9.65, 22.061], [4.672, 9.653, 23.534], [9.876, 0.902, 19.507], [8.362, 0.881, 14.656], [0.723, 0.9, 23.172], [9.967, 4.404, 21.592], [5.965, 7.901, 23.17], [9.016, 4.046, 17.739], [0.724, 4.401, 23.173], [7.376, 9.99, 15.898], [0.721, 7.899, 23.175], [3.53, 9.615, 19.907], [1.87, 6.147, 23.595], [0.654, 2.349, 19.075], [1.87, 2.654, 23.588], [6.001, 0.877, 17.76], [3.565, 2.707, 19.914], [7.478, 2.701, 17.998], [3.306, 6.152, 22.064], [8.556, 9.652, 22.073], [4.673, 2.652, 23.533], [10.002, 4.27, 19.433], [7.114, 2.651, 23.593], [3.282, 0.916, 18.049], [1.98, 2.714, 16.267], [8.558, 2.651, 22.072], [9.983, 8.028, 19.417], [3.305, 2.653, 22.059], [8.709, 9.625, 19.952], [8.72, 2.679, 19.943], [9.968, 7.899, 21.591], [1.266, 7.624, 18.688], [2.498, 6.156, 18.101], [7.425, 9.625, 18.091], [4.715, 7.9, 21.581], [3.697, 4.454, 17.789], [1.898, 9.75, 16.251], [1.19, 5.968, 16.424], [4.94, 4.123, 15.904], [10.125, 1.208, 15.295], [5.702, 0.915, 15.789], [7.415, 2.253, 15.826], [6.286, 8.024, 17.719], [1.673, 0.999, 15.248], [10.162, 0.532, 12.065], [10.358, 3.591, 15.957], [10.198, 9.191, 16.129], [7.652, 6.125, 18.013], [6.568, 7.947, 15.495]]}, "run_times": ["melt and quench of 2 cells with the learned potential PET-MAD, 64 runs (158 atoms): 2,750 to 7,012 s each on 4 vCPUs (AMD EPYC, Intel Xeon).", "r²SCAN relaxation, 126 runs (158 atoms): 117 to 786 s each on 16 vCPUs (AMD EPYC, Intel Xeon).", "HSE06 single point, 4 runs (158 atoms): 365 to 646 s each on 16 vCPUs (AMD EPYC)."]}